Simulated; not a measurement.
{"formula": "ZnCr2O4", "space_group": "Fd-3m", "property": "the electronic and static permittivities, Born charges and optical vibrations at Γ", "method": {"name": "the dielectric response, starting from the crystal as relaxed in r²SCANh", "program": "our DFT code", "run_in": "r²SCAN, with HSE06's ε∞", "as_run": ["A magnet's response isn't set up here in r²SCANh, so the crystal was relaxed again in r²SCAN. Its cell is then 0.4% larger, and its gap on the k-mesh is 2.69 eV."], "in_general": "Perturbation theory gives the electronic permittivity and, except in most magnets, the Born charges. Where it can't take the ground state's functional, another stands in. Harmonic vibrations give the ions' part. Against measurements, r²SCAN's electronic permittivity was typically 5% off (HSE06's 2%), at worst 31% high or 66% low, and the top frequency 3%. Across 120 crystals, r²SCAN's static permittivity was typically 4% off below 20, and 21% above. Our DFT code gives the electrons' response and force constants. A repeat uses VASP. Our own scripts take slopes where runs give only forces or Berry phases, impose symmetry and sum rules, find the modes, and apply Gonze and Lee's formulas.", "caveats": ["Our DFT code calculated the vibrations at Γ and the Born charges in r²SCAN, from the forces and the Berry phases with atoms moved, for the relaxed crystal, in its magnetic order and averaged over that order's domains. Perturbation theory here doesn't take that functional with spin, so the electronic permittivity is HSE06's, on the same structure. In our tests HSE06's electronic permittivity was 5% below the measured one in MnO, and 7 to 25% below PBEsol+U's in four oxides."]}, "notes": ["A magnet's response isn't set up here in r²SCANh, so the crystal was relaxed again in r²SCAN. Its cell is then 0.4% larger, and its gap on the k-mesh is 2.69 eV.", "Our DFT code calculated the vibrations at Γ and the Born charges in r²SCAN, from the forces and the Berry phases with atoms moved, for the relaxed crystal, in its magnetic order and averaged over that order's domains. Perturbation theory here doesn't take that functional with spin, so the electronic permittivity is HSE06's, on the same structure. In our tests HSE06's electronic permittivity was 5% below the measured one in MnO, and 7 to 25% below PBEsol+U's in four oxides."], "structure": {"origin_choice": 2, "cell": {"a": 8.304}, "sites": [["Zn", "8a", 0.125, 0.125, 0.125], ["Cr", "16d", 0.5, 0.5, 0.5], ["O", "32e", 0.2613, 0.2613, 0.2613]], "relaxed_in": "r²SCANh", "starting_structure": "a measured one from the Crystallography Open Database"}, "values": {"electronic_permittivity": "4.36 (in HSE06, on the structure from r²SCAN)", "static_permittivity": 9.3, "refractive_index": "2.089 (in HSE06, on the structure from r²SCAN)", "birefringence": "0 (in HSE06, on the structure from r²SCAN)", "lowest_optical_vibration_at_Γ_in_cm⁻¹": "182 (in r²SCAN)", "highest_vibration_at_Γ_without_the_longitudinal_shift_in_cm⁻¹": "687 (in r²SCAN)", "highest_vibration_at_Γ_with_the_longitudinal_shift_in_cm⁻¹": 716}, "notes_on_the_results": {"notes": ["Electronic permittivity ε∞, with the ions held: 4.36. Well below the gap and above the vibrations, the mean gives a refractive index of 2.089.", "Born charges in e, as means over directions: Zn +2.31, Cr +2.98 (principal values +2.37, +2.37 and +4.21), O −2.07.", "Static permittivity, with the ions free and the cell held: 9.29. Of the 4.92 that the ions add to the mean, 3.25 comes from the vibration at 485 cm⁻¹ (kinetic energy 66% O and 34% Cr), 0.73 from that at 182 cm⁻¹ (55% Zn, 30% Cr and 14% O) and 0.55 from that at 608 cm⁻¹ (78% O and 22% Cr). The polar vibrations' mean frequency, weighted by what each adds and taken over inverse squares, is 349 cm⁻¹.", "Optical vibrations at Γ, without the longitudinal shift, in cm⁻¹: 182* (×3), 183 (×3), 207 (×3), 304 (×2), 359* (×3), 433 (×3), 445, 453 (×2), 459 (×3), 485* (×3), 488 (×2), 507 (×3), 603 (×3), 608* (×3), 655, 687. Those marked * are infrared-active. The lowest one's kinetic energy is 55% Zn, 30% Cr and 14% O, and the highest one's 100% O. With the field that a long polar wave brings, the highest frequency in any direction is 716 cm⁻¹, and that vibration's kinetic energy is 71% O and 26% Cr.", "For comparison, the crystal was relaxed again and calculated wholly in PBEsol, with a U of 2.8 eV on Cr. Its volume there is 0.1% smaller. That gives a mean electronic permittivity of 5.23 and a static one of 9.85, with the lowest vibration at 178 cm⁻¹."]}, "run_times": {"this_calculation": ["Our DFT code, r²SCAN single point (28 atoms, 36 k-points, spin-polarised): 77 s on 4 vCPUs (Intel Xeon).", "Our DFT code, r²SCAN single point (28 atoms, 150 k-points, spin-polarised): 22 s on 16 vCPUs (AMD EPYC).", "Our DFT code, r²SCAN relaxation (28 atoms, 36 k-points, spin-polarised, 4 steps): 31 s on 16 vCPUs (AMD EPYC).", "Our DFT code, r²SCAN single point with band energies, 3 runs (28 atoms, 150 k-points, spin-polarised): from 40 s (bands at 19 k-points) to 59 s (bands at 65 k-points) on 16 vCPUs (AMD EPYC), summing to 2.6 min.", "Our DFT code, r²SCAN finite-difference Γ-point phonons with their ground state (28 atoms, 64 k-points, spin-polarised): 8.0 min on 16 vCPUs (AMD EPYC).", "Our DFT code, r²SCAN single point with Berry-phase polarisation, 12 runs (28 atoms, 100 k-points, spin-polarised): 2.0 to 5.7 min each on 16 vCPUs, summing to 32 min.", "Our DFT code, HSE06 single point (28 atoms, 3×3×3 k-mesh, spin-polarised): 1.9 min on 16 vCPUs (AMD EPYC).", "Our DFT code, HSE06 DFPT permittivity and Born charges with their ground state (28 atoms, 3×3×3 k-mesh, spin-polarised): 16 min on 32 vCPUs (Intel Xeon).", "Our DFT code, PBEsol+U single point, 2 runs (28 atoms, spin-polarised): 20 s (36 k-points) and 53 s (150 k-points) on 4 vCPUs (AMD EPYC).", "Our DFT code, PBEsol+U relaxation (28 atoms, 36 k-points, spin-polarised, 4 steps): 27 s on 16 vCPUs (AMD EPYC).", "Our DFT code, PBEsol+U single point with band energies, 3 runs (28 atoms, 150 k-points, spin-polarised): from 27 s (bands at 19 k-points) to 47 s (bands at 65 k-points) on 16 vCPUs (AMD EPYC), summing to 1.8 min.", "Our DFT code, PBEsol+U DFPT Γ-point phonons, permittivity and Born charges with their ground state (28 atoms, 64 k-points, spin-polarised): 20 min on 16 vCPUs (AMD EPYC).", "Together these used 27 vCPU-hours."]}}